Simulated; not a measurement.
{"formula": "Fe2Rh3Pt2", "space_group": "Cmmm", "property": "orbital make-up of the electronic states", "method": {"name": "r²SCAN, with Löwdin's projections of the states", "program": "our DFT code", "known_error": "In our tests on 61 crystals, our DFT code and VASP agreed within 0.05 eV on a centre and 1 point on a share nine times in ten, but another choice of orbitals often changes a share by 10 to 60% of itself, and typically moves a centre by 0.1 eV, or by 0.3 for an early metal's d and 0.7 for a metal's p."}, "notes": ["Our DFT code projects the states on free atoms' orbitals, made orthogonal by Löwdin's method, and our own script averages over energy, so counts and shares are approximate.", "A shell's centre is the mean energy of the middle 80% of its filled states, over all its element's atoms, and its marks are the means around their 10% and 90% points. Its count includes its share of the bonds, so a formally empty shell has one too.", "Energies are from the Fermi level, and states are counted down to −12 eV. A shell may have gaps between its marks, so its centre is a mean and needn't be a level. Weight in a distant band can pull a mark far out, and the centre too.", "Densities of states are of both spins, and are converged to about 5%, except beside narrow peaks and in dips. Those at the Fermi level are averaged over about 0.1 eV, so beside a steep edge they take in its tail.", "The rest of the states lies in shells that aren't named, such as most elements' outer s, or in no orbital, as between the atoms. Most metals' empty p shells aren't projected on, so their neighbours' counts and shares take in part of that weight.", "These states are calculated without spin–orbit coupling, which would split Pt 5d.", "The remaining notes are on the crystal's structure and ground state.", "r²SCAN puts the magnetic metals Cr, Fe and Co too low in energy beside many of their compounds, so one that has been made can seem unstable, most of all where that element is among its competing phases.", "r²SCAN can give a metal moments that are too large, or that the real one lacks, and can choose the wrong order."], "values": {"filled_shells": {"Fe 3d": {"electrons_per_atom": 6.5, "centre_eV": -3.38, "lower_mark_eV": -5.5, "upper_mark_eV": -0.8}, "Rh 4d": {"electrons_per_atom": 8.2, "centre_eV": -2.95, "lower_mark_eV": -5.3, "upper_mark_eV": -0.7}, "Pt 5d": {"electrons_per_atom": 9.0, "centre_eV": -3.43, "lower_mark_eV": -5.8, "upper_mark_eV": -1.0}}, "states_at_the_fermi_level_per_eV_per_atom": 0.92, "mean_states_per_eV_per_atom_in_ranges_from_the_fermi_level": {"−1.5 to 0 eV": 1.21, "−0.3 to 0 eV": 1.01, "0 to 0.3 eV": 0.95, "0 to 1.5 eV": 0.82}, "shares_at_the_fermi_level_percent": {"Rh 4d": 53, "Fe 3d": 25, "Pt 5d": 13, "the rest": 10}, "states_at_the_fermi_level_per_eV_per_atom_of_its_element": {"Fe 3d": 0.81, "Rh 4d": 1.13, "Pt 5d": 0.41}}, "structure": {"cell": {"a": 2.7, "b": 26.908, "c": 2.71}, "sites": [["Fe", "4i", 0, 0.1382, 0], ["Rh", "2a", 0, 0, 0], ["Rh", "4j", 0, 0.4299, 0.5], ["Pt", "4j", 0, 0.2945, 0.5]], "relaxed_in": "r²SCAN", "starting_structure": "a calculated one from the Alexandria database"}, "ground_state": {"method": "r²SCAN", "program": "our DFT code", "energy_above_hull_meV_per_atom": 113, "magnetic_order": "antiferromagnetic"}, "notes_on_the_results": {"notes": ["Within 1.5 eV of the Fermi level the density of states, per eV and atom and averaged over about 0.1 eV, is highest (1.47) at the lower end of that range. Within 1.5 eV of the Fermi level it is lowest (0.66) at +0.70 eV."]}, "run_times": {"this_property": ["Our DFT code, r²SCAN single point with density of states (7 atoms, 13×13×13 k-mesh, 24×24×24 k-mesh for the density of states, spin-polarised): 5.6 min on 16 vCPUs (Intel Xeon)."]}}